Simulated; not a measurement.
{"material": "amorphous Al₂Ba₂O₅ on GaN", "family": "amorphous insulators on GaN and silicon carbide", "design": {"channel": "GaN", "host": "Al", "guest": "Ba", "share": 0.5, "nitrogen": 0}, "what": "one periodic stack of amorphous Al₂Ba₂O₅ and GaN(0001), with two interfaces", "formula": "Al24Ba24Ga120H18N120O69", "method": "Quenched from the melt with the learned potential PET-MAD, and partly relaxed in r²SCAN with the channel's inner planes held. The barriers use this stack's line-up, HSE06 edges for the channel, and dielectric-dependent PBE0 edges for the vibrating glass. The channel is two mirrored halves, whose backs are capped with hydrogen and face each other across a gap.", "check_against_measurements": {"summary": "Barriers for holes were compared with 18 photoemission values from three groups, mostly of simple oxides on GaN. A change of insulator within one group's values was 0.63 eV off, against 1.03 eV for predicting no change, but among the metal oxides alone it was hardly better than predicting no change. Barriers for electrons failed the same check (1.6 eV off, no better than no change), and oxynitrides, the interface's own dipole and the other properties are unchecked.", "properties": {"barrier for holes": {"bar": "missed, with an error in a change of 0.63 eV, where 0.5 was allowed and predicting no change gives 1.03", "least_change_taken_as_resolved": "0.65 eV"}}, "failed": {"barrier for electrons": "an error in a change of 1.63 eV, against a bar of 0.50 and 1.60 for predicting no change"}}, "known_limit": "Against 12 measured cases on GaN and SiC, ten of this method's conduction edges were within about 0.8 eV, as often high as low. MgO's was about 3 eV too low, and that of an oxide of Al and Ti 1.5 eV too high. So a change in the barrier for electrons between insulators was no better than predicting none.", "caveats": ["By our own rule, a cell is partly crystallised if its cations' strongest Bragg peak is over half a perfect crystal's. Glassy ones have 0.15 to 0.4 of it, and some lie between.", "The hybrid's gaps of these glasses can miss those of real films by about 2 eV either way. Silica's is 9.9 eV against a measured 8.9 (Afanas'ev and Stesmans, 2000), and MgO's barriers on GaN are 2.3 eV for holes and 0.1 for electrons, against a measured 1.2 and 2.8 (Supardan and colleagues, 2019)."], "against_photoemission": "This very pair wasn't compared. In the check's Al₂O₃ on GaN, the insulator's conduction edge over the channel's valence edge is 0.13 eV above the median of 3 series of measurements (whose values span 0.8 eV), and the barrier for holes is within 0.1 eV of the median of 2 series of measurements (whose values span 0.8 eV). In the check's Al₀.₆₄Ti₀.₃₆O₁.₆₈ on GaN, the insulator's conduction edge over the channel's valence edge is 1.55 eV above one group's measured value, and the barrier for holes is 0.66 eV above one group's measured value. This design may miss by another amount.", "quench_ps": 13.8, "partly_crystallised": false, "strongest_bragg_peak_of_the_cations": 0.227, "barriers_ev": {"electrons": 1.544, "holes": 0.856}, "r2scan_gap_at_one_k_point_ev": 1.942, "largest_force_left_ev_angstrom": 0.131, "structure_from_learned_potential": {"lattice_angstrom": [[9.567, 5.524, 0.0], [-9.567, 5.524, 0.0], [0.0, 0.0, 49.871]], "sites_fractional": [["Ga", 0.0002, 0.5079, 0.5646], ["Ga", 0.166, 0.8362, 0.5632], ["Ga", 0.9968, 0.0002, 0.5617], ["Ga", 0.1665, 0.3324, 0.5624], ["Ga", 0.3332, 0.6694, 0.5619], ["Ga", 0.3293, 0.1669, 0.5614], ["Ga", 0.5, 0.501, 0.5643], ["Ga", 0.6641, 0.8347, 0.5619], ["Ga", 0.4972, 1.0, 0.563], ["Ga", 0.6667, 0.3383, 0.5635], ["Ga", 0.8326, 0.6687, 0.5623], ["Ga", 0.8305, 0.1656, 0.5523], ["N", 0.1656, 0.6674, 0.5497], ["N", 0.3328, 0.001, 0.5497], ["N", 0.1622, 0.1665, 0.5484], ["N", 0.3328, 0.4997, 0.5504], ["N", 0.4996, 0.8364, 0.5486], ["N", 0.4991, 0.3342, 0.5499], ["N", 0.6657, 0.6683, 0.55], ["N", 0.8308, 0.9989, 0.548], ["N", 0.6641, 0.1698, 0.5498], ["N", 0.8333, 0.5019, 0.5497], ["N", 0.9969, 0.8347, 0.5493], ["N", 0.9987, 0.3375, 0.5507], ["Ga", 0.1667, 0.6671, 0.5109], ["Ga", 0.3327, 0.9995, 0.5107], ["Ga", 0.1663, 0.1665, 0.5101], ["Ga", 0.3344, 0.5004, 0.511], ["Ga", 0.4998, 0.8337, 0.5103], ["Ga", 0.4998, 0.3339, 0.5109], ["Ga", 0.6664, 0.6662, 0.5108], ["Ga", 0.8332, 0.9967, 0.5089], ["Ga", 0.6626, 0.167, 0.5097], ["Ga", 0.8336, 0.5003, 0.5108], ["Ga", 0.9998, 0.833, 0.5106], ["Ga", 0.0035, 0.3377, 0.51], ["N", 0.0, 0.5, 0.4977], ["N", 0.1667, 0.8333, 0.4977], ["N", 0.0, 0.0, 0.4977], ["N", 0.1667, 0.3333, 0.4977], ["N", 0.3333, 0.6667, 0.4977], ["N", 0.3333, 0.1667, 0.4977], ["N", 0.5, 0.5, 0.4977], ["N", 0.6667, 0.8333, 0.4977], ["N", 0.5, 0.0, 0.4977], ["N", 0.6667, 0.3333, 0.4977], ["N", 0.8333, 0.6667, 0.4977], ["N", 0.8333, 0.1667, 0.4977], ["Ga", 0.0, 0.5, 0.4584], ["Ga", 0.1667, 0.8333, 0.4584], ["Ga", 0.0, 0.0, 0.4584], ["Ga", 0.1667, 0.3333, 0.4584], ["Ga", 0.3333, 0.6667, 0.4584], ["Ga", 0.3333, 0.1667, 0.4584], ["Ga", 0.5, 0.5, 0.4584], ["Ga", 0.6667, 0.8333, 0.4584], ["Ga", 0.5, 0.0, 0.4584], ["Ga", 0.6667, 0.3333, 0.4584], ["Ga", 0.8333, 0.6667, 0.4584], ["Ga", 0.8333, 0.1667, 0.4584], ["N", 0.1667, 0.6667, 0.4456], ["N", 0.3333, 1.0, 0.4456], ["N", 0.1667, 0.1667, 0.4456], ["N", 0.3333, 0.5, 0.4456], ["N", 0.5, 0.8333, 0.4456], ["N", 0.5, 0.3333, 0.4456], ["N", 0.6667, 0.6667, 0.4456], ["N", 0.8333, 1.0, 0.4456], ["N", 0.6667, 0.1667, 0.4456], ["N", 0.8333, 0.5, 0.4456], ["N", 0.0, 0.8333, 0.4456], ["N", 1.0, 0.3333, 0.4456], ["Ga", 0.1667, 0.6667, 0.4064], ["Ga", 0.3333, 1.0, 0.4064], ["Ga", 0.1667, 0.1667, 0.4064], ["Ga", 0.3333, 0.5, 0.4064], ["Ga", 0.5, 0.8333, 0.4064], ["Ga", 0.5, 0.3333, 0.4064], ["Ga", 0.6667, 0.6667, 0.4064], ["Ga", 0.8333, 1.0, 0.4064], ["Ga", 0.6667, 0.1667, 0.4064], ["Ga", 0.8333, 0.5, 0.4064], ["Ga", 0.0, 0.8333, 0.4064], ["Ga", 1.0, 0.3333, 0.4064], ["N", 0.0, 0.5, 0.3935], ["N", 0.1667, 0.8333, 0.3935], ["N", 0.0, 0.0, 0.3935], ["N", 0.1667, 0.3333, 0.3935], ["N", 0.3333, 0.6667, 0.3935], ["N", 0.3333, 0.1667, 0.3935], ["N", 0.5, 0.5, 0.3935], ["N", 0.6667, 0.8333, 0.3935], ["N", 0.5, 0.0, 0.3935], ["N", 0.6667, 0.3333, 0.3935], ["N", 0.8333, 0.6667, 0.3935], ["N", 0.8333, 0.1667, 0.3935], ["Ga", 0.0, 0.5, 0.3543], ["Ga", 0.1667, 0.8333, 0.3543], ["Ga", 0.0, 0.0, 0.3543], ["Ga", 0.1667, 0.3333, 0.3543], ["Ga", 0.3333, 0.6667, 0.3543], ["Ga", 0.3333, 0.1667, 0.3543], ["Ga", 0.5, 0.5, 0.3543], ["Ga", 0.6667, 0.8333, 0.3543], ["Ga", 0.5, 0.0, 0.3543], ["Ga", 0.6667, 0.3333, 0.3543], ["Ga", 0.8333, 0.6667, 0.3543], ["Ga", 0.8333, 0.1667, 0.3543], ["N", 0.1667, 0.6667, 0.3415], ["N", 0.3333, 1.0, 0.3415], ["N", 0.1667, 0.1667, 0.3415], ["N", 0.3333, 0.5, 0.3415], ["N", 0.5, 0.8333, 0.3415], ["N", 0.5, 0.3333, 0.3415], ["N", 0.6667, 0.6667, 0.3415], ["N", 0.8333, 1.0, 0.3415], ["N", 0.6667, 0.1667, 0.3415], ["N", 0.8333, 0.5, 0.3415], ["N", 0.0, 0.8333, 0.3415], ["N", 1.0, 0.3333, 0.3415], ["H", 0.3333, 1.0, 0.321], ["H", 0.1667, 0.1667, 0.321], ["H", 0.3333, 0.5, 0.321], ["H", 0.5, 0.8333, 0.321], ["H", 0.6667, 0.6667, 0.321], ["H", 0.6667, 0.1667, 0.321], ["H", 0.8333, 0.5, 0.321], ["H", 0.0, 0.8333, 0.321], ["H", 1.0, 0.3333, 0.321], ["Ga", 0.9873, 0.4843, 0.9963], ["Ga", 0.1663, 0.8331, 0.9975], ["Ga", 0.0108, 0.0067, 0.9975], ["Ga", 0.1717, 0.334, 0.9979], ["Ga", 0.3354, 0.666, 0.9974], ["Ga", 0.3525, 0.169, 0.0037], ["Ga", 0.4999, 0.5017, 0.0005], ["Ga", 0.6709, 0.8402, 0.0055], ["Ga", 0.5058, 0.0221, 0.9997], ["Ga", 0.6551, 0.3211, 0.0045], ["Ga", 0.8363, 0.6673, 0.9994], ["Ga", 0.8232, 0.1527, 0.9991], ["N", 0.162, 0.6596, 0.0094], ["N", 0.33, 0.9919, 0.0143], ["N", 0.1803, 0.1717, 0.0118], ["N", 0.3339, 0.5033, 0.0129], ["N", 0.5004, 0.8419, 0.0101], ["N", 0.5035, 0.343, 0.0158], ["N", 0.6668, 0.6696, 0.0126], ["N", 0.842, 0.9993, 0.0137], ["N", 0.672, 0.1675, 0.0156], ["N", 0.8277, 0.4934, 0.0123], ["N", 0.0032, 0.8359, 0.012], ["N", 0.9971, 0.3226, 0.0108], ["Ga", 0.1654, 0.6654, 0.0501], ["Ga", 0.3319, 0.9976, 0.0528], ["Ga", 0.1678, 0.1677, 0.0514], ["Ga", 0.3327, 0.5, 0.0517], ["Ga", 0.4979, 0.834, 0.0517], ["Ga", 0.5003, 0.335, 0.054], ["Ga", 0.667, 0.6656, 0.0524], ["Ga", 0.8365, 0.0017, 0.0527], ["Ga", 0.6677, 0.1661, 0.0537], ["Ga", 0.834, 0.4998, 0.0517], ["Ga", 0.0013, 0.8347, 0.0511], ["Ga", 0.9998, 0.3322, 0.0506], ["N", 0.0, 0.5, 0.0649], ["N", 0.1667, 0.8333, 0.0649], ["N", 0.0, 0.0, 0.0649], ["N", 0.1667, 0.3333, 0.0649], ["N", 0.3333, 0.6667, 0.0649], ["N", 0.3333, 0.1667, 0.0649], ["N", 0.5, 0.5, 0.0649], ["N", 0.6667, 0.8333, 0.0649], ["N", 0.5, 0.0, 0.0649], ["N", 0.6667, 0.3333, 0.0649], ["N", 0.8333, 0.6667, 0.0649], ["N", 0.8333, 0.1667, 0.0649], ["Ga", 0.0, 0.5, 0.1042], ["Ga", 0.1667, 0.8333, 0.1042], ["Ga", 0.0, 0.0, 0.1042], ["Ga", 0.1667, 0.3333, 0.1042], ["Ga", 0.3333, 0.6667, 0.1042], ["Ga", 0.3333, 0.1667, 0.1042], ["Ga", 0.5, 0.5, 0.1042], ["Ga", 0.6667, 0.8333, 0.1042], ["Ga", 0.5, 0.0, 0.1042], ["Ga", 0.6667, 0.3333, 0.1042], ["Ga", 0.8333, 0.6667, 0.1042], ["Ga", 0.8333, 0.1667, 0.1042], ["N", 0.1667, 0.6667, 0.117], ["N", 0.3333, 1.0, 0.117], ["N", 0.1667, 0.1667, 0.117], ["N", 0.3333, 0.5, 0.117], ["N", 0.5, 0.8333, 0.117], ["N", 0.5, 0.3333, 0.117], ["N", 0.6667, 0.6667, 0.117], ["N", 0.8333, 1.0, 0.117], ["N", 0.6667, 0.1667, 0.117], ["N", 0.8333, 0.5, 0.117], ["N", 0.0, 0.8333, 0.117], ["N", 1.0, 0.3333, 0.117], ["Ga", 0.1667, 0.6667, 0.1562], ["Ga", 0.3333, 1.0, 0.1562], ["Ga", 0.1667, 0.1667, 0.1562], ["Ga", 0.3333, 0.5, 0.1562], ["Ga", 0.5, 0.8333, 0.1562], ["Ga", 0.5, 0.3333, 0.1562], ["Ga", 0.6667, 0.6667, 0.1562], ["Ga", 0.8333, 1.0, 0.1562], ["Ga", 0.6667, 0.1667, 0.1562], ["Ga", 0.8333, 0.5, 0.1562], ["Ga", 0.0, 0.8333, 0.1562], ["Ga", 1.0, 0.3333, 0.1562], ["N", 0.0, 0.5, 0.1691], ["N", 0.1667, 0.8333, 0.1691], ["N", 0.0, 0.0, 0.1691], ["N", 0.1667, 0.3333, 0.1691], ["N", 0.3333, 0.6667, 0.1691], ["N", 0.3333, 0.1667, 0.1691], ["N", 0.5, 0.5, 0.1691], ["N", 0.6667, 0.8333, 0.1691], ["N", 0.5, 0.0, 0.1691], ["N", 0.6667, 0.3333, 0.1691], ["N", 0.8333, 0.6667, 0.1691], ["N", 0.8333, 0.1667, 0.1691], ["Ga", 0.0, 0.5, 0.2083], ["Ga", 0.1667, 0.8333, 0.2083], ["Ga", 0.0, 0.0, 0.2083], ["Ga", 0.1667, 0.3333, 0.2083], ["Ga", 0.3333, 0.6667, 0.2083], ["Ga", 0.3333, 0.1667, 0.2083], ["Ga", 0.5, 0.5, 0.2083], ["Ga", 0.6667, 0.8333, 0.2083], ["Ga", 0.5, 0.0, 0.2083], ["Ga", 0.6667, 0.3333, 0.2083], ["Ga", 0.8333, 0.6667, 0.2083], ["Ga", 0.8333, 0.1667, 0.2083], ["N", 0.1667, 0.6667, 0.2211], ["N", 0.3333, 1.0, 0.2211], ["N", 0.1667, 0.1667, 0.2211], ["N", 0.3333, 0.5, 0.2211], ["N", 0.5, 0.8333, 0.2211], ["N", 0.5, 0.3333, 0.2211], ["N", 0.6667, 0.6667, 0.2211], ["N", 0.8333, 1.0, 0.2211], ["N", 0.6667, 0.1667, 0.2211], ["N", 0.8333, 0.5, 0.2211], ["N", 0.0, 0.8333, 0.2211], ["N", 1.0, 0.3333, 0.2211], ["H", 0.3333, 1.0, 0.2416], ["H", 0.1667, 0.1667, 0.2416], ["H", 0.3333, 0.5, 0.2416], ["H", 0.5, 0.8333, 0.2416], ["H", 0.6667, 0.6667, 0.2416], ["H", 0.6667, 0.1667, 0.2416], ["H", 0.8333, 0.5, 0.2416], ["H", 0.0, 0.8333, 0.2416], ["H", 1.0, 0.3333, 0.2416], ["O", 0.4689, 0.2062, 0.8652], ["O", 0.6699, 0.256, 0.9082], ["O", 0.6009, 0.9486, 0.6963], ["Ba", 0.8999, 0.3072, 0.7972], ["Al", 0.7311, 0.7265, 0.8836], ["Ba", 0.1433, 0.6473, 0.9353], ["O", 0.0118, 0.4824, 0.8371], ["O", 0.5257, 0.9261, 0.7741], ["Al", 0.8938, 0.5651, 0.7483], ["O", 0.9955, 0.5172, 0.6019], ["O", 0.1986, 0.0024, 0.8419], ["O", 0.819, 0.2299, 0.7077], ["Al", 0.762, 0.0922, 0.6848], ["Al", 0.5485, 0.1383, 0.8863], ["O", 0.6383, 0.0835, 0.8644], ["O", 0.2742, 0.5068, 0.8599], ["O", 0.6731, 0.351, 0.6004], ["Ba", 0.4586, 0.6417, 0.82], ["Ba", 0.9563, 0.2364, 0.9367], ["O", 0.558, 0.6504, 0.8698], ["O", 0.6465, 0.9244, 0.8219], ["Ba", 0.857, 0.0546, 0.8651], ["O", 0.1377, 0.7874, 0.8795], ["O", 0.7618, 0.6062, 0.7494], ["Al", 0.5221, 0.9465, 0.6655], ["O", 0.1746, 0.2264, 0.697], ["O", 0.0295, 0.048, 0.9621], ["Al", 0.3557, 0.4964, 0.9487], ["Al", 0.2215, 0.4307, 0.7546], ["Al", 0.3086, 0.3306, 0.7193], ["O", 0.6669, 0.8601, 0.5981], ["O", 0.1508, 0.3098, 0.5992], ["O", 0.0475, 0.6764, 0.7653], ["Ba", 0.6782, 0.4374, 0.9412], ["O", 0.366, 0.6579, 0.9602], ["O", 0.1939, 0.3631, 0.9611], ["Al", 0.0844, 0.9123, 0.8705], ["Ba", 0.8813, 0.4648, 0.6682], ["Al", 0.0039, 0.6767, 0.6136], ["O", 0.2873, 0.5558, 0.7793], ["O", 0.9524, 0.4463, 0.9605], ["O", 0.7344, 0.0713, 0.9672], ["Al", 0.5405, 0.9759, 0.8383], ["Ba", 0.1409, 0.9094, 0.6804], ["Al", 0.3949, 0.5983, 0.8864], ["O", 0.0435, 0.3592, 0.7471], ["O", 0.4094, 0.9874, 0.9013], ["O", 0.5069, 0.8125, 0.6446], ["O", 0.1929, 0.8614, 0.961], ["Ba", 0.5091, 0.1368, 0.7168], ["O", 0.1479, 0.1405, 0.6448], ["O", 0.2977, 0.159, 0.5972], ["O", 0.8983, 0.8262, 0.8636], ["Ba", 0.2853, 0.09, 0.9381], ["Ba", 0.3139, 0.5084, 0.6329], ["O", 0.9994, 0.3348, 0.8858], ["O", 0.669, 0.5021, 0.649], ["Al", 0.1303, 0.8573, 0.7574], ["O", 0.8987, 0.0659, 0.6739], ["O", 0.1359, 0.8228, 0.5984], ["O", 0.3794, 0.8337, 0.8482], ["O", 0.5111, 0.998, 0.5996], ["Ba", 0.8326, 0.4478, 0.8752], ["Ba", 0.1175, 0.1129, 0.8001], ["O", 0.3855, 0.98, 0.6683], ["Al", 0.0737, 0.2058, 0.6685], ["Ba", 0.9292, 0.8441, 0.9314], ["Ba", 0.2811, 0.2791, 0.8735], ["Al", 0.5078, 0.8434, 0.6102], ["O", 0.6799, 0.1176, 0.6556], ["O", 0.3526, 0.7201, 0.8993], ["O", 0.8447, 0.0749, 0.7791], ["O", 0.2445, 0.2808, 0.7536], ["Ba", 0.1411, 0.7346, 0.8203], ["Ba", 0.5252, 0.3874, 0.7736], ["Ba", 0.5658, 0.9012, 0.9318], ["O", 0.7626, 0.6056, 0.9004], ["O", 0.8361, 0.6598, 0.9639], ["O", 0.4847, 0.4724, 0.9641], ["Al", 0.6823, 0.932, 0.7868], ["O", 0.5047, 0.1694, 0.7638], ["O", 0.9944, 0.7041, 0.6476], ["O", 0.3626, 0.6896, 0.5979], ["O", 0.7907, 0.8316, 0.7227], ["O", 0.8126, 0.3861, 0.7574], ["O", 0.4717, 0.348, 0.7149], ["O", 0.682, 0.7765, 0.7782], ["O", 0.2608, 0.9265, 0.7825], ["Al", 0.9071, 0.3639, 0.7309], ["O", 0.4828, 0.0706, 0.8179], ["O", 0.9927, 0.895, 0.7626], ["O", 0.365, 0.4831, 0.9136], ["O", 0.4965, 0.1726, 0.9767], ["O", 0.8314, 0.6511, 0.6003], ["Al", 0.8074, 0.782, 0.7553], ["O", 0.1214, 0.0405, 0.8951], ["Ba", 0.8217, 0.8487, 0.6347], ["Al", 0.1487, 0.1534, 0.6102], ["Al", 0.6707, 0.5008, 0.6143], ["Ba", 0.9632, 0.0869, 0.7328], ["O", 0.3725, 0.2636, 0.8165], ["Al", 0.4447, 0.0244, 0.7833], ["Ba", 0.4656, 0.1693, 0.6319], ["O", 0.9856, 0.0214, 0.5981], ["O", 0.0568, 0.3439, 0.6546], ["Ba", 0.6205, 0.6086, 0.7024], ["O", 0.7397, 0.8644, 0.9042], ["O", 0.221, 0.8969, 0.7268], ["O", 0.0639, 0.2517, 0.8361], ["Al", 0.3815, 0.1342, 0.8348], ["Al", 0.3168, 0.8347, 0.8812], ["O", 0.5251, 0.5056, 0.6007], ["Ba", 0.3499, 0.7468, 0.7405], ["Al", 0.089, 0.4001, 0.8551], ["O", 0.3292, 0.5026, 0.7242], ["Ba", 0.8828, 0.2426, 0.6172], ["O", 0.9419, 0.5266, 0.7159]]}, "structure_after_r2scan": {"lattice_angstrom": [[9.567, 5.524, 0.0], [-9.567, 5.524, 0.0], [0.0, 0.0, 49.871]], "sites_fractional": [["Ga", 0.0007, 0.5062, 0.565], ["Ga", 0.1664, 0.835, 0.5635], ["Ga", 0.998, 0.9997, 0.562], ["Ga", 0.1682, 0.3317, 0.5626], ["Ga", 0.3339, 0.6681, 0.5622], ["Ga", 0.3315, 0.1663, 0.5615], ["Ga", 0.501, 0.5002, 0.5647], ["Ga", 0.6649, 0.8341, 0.5629], ["Ga", 0.497, 0.9978, 0.5635], ["Ga", 0.6667, 0.3366, 0.5639], ["Ga", 0.8333, 0.6671, 0.5626], ["Ga", 0.8308, 0.1652, 0.5524], ["N", 0.166, 0.6662, 0.5499], ["N", 0.3333, 0.9995, 0.5498], ["N", 0.1637, 0.1657, 0.5485], ["N", 0.3342, 0.4991, 0.5505], ["N", 0.5008, 0.8354, 0.5489], ["N", 0.5004, 0.3341, 0.55], ["N", 0.6669, 0.6681, 0.5504], ["N", 0.8314, 0.9982, 0.5484], ["N", 0.6636, 0.1682, 0.55], ["N", 0.8339, 0.5004, 0.55], ["N", 0.9974, 0.8337, 0.5496], ["N", 1.0, 0.3367, 0.5508], ["Ga", 0.1668, 0.6671, 0.5111], ["Ga", 0.3327, 0.9993, 0.5109], ["Ga", 0.1665, 0.1665, 0.5102], ["Ga", 0.3347, 0.5004, 0.5112], ["Ga", 0.5, 0.8336, 0.5105], ["Ga", 0.4999, 0.3341, 0.511], ["Ga", 0.6665, 0.6663, 0.5112], ["Ga", 0.8331, 0.9963, 0.5092], ["Ga", 0.6623, 0.1669, 0.5099], ["Ga", 0.8337, 0.5003, 0.511], ["Ga", 0.9998, 0.8328, 0.5108], ["Ga", 0.0038, 0.3379, 0.5101], ["N", 0.0, 0.5, 0.4977], ["N", 0.1667, 0.8333, 0.4977], ["N", 0.0, 0.0, 0.4977], ["N", 0.1667, 0.3333, 0.4977], ["N", 0.3333, 0.6667, 0.4977], ["N", 0.3333, 0.1667, 0.4977], ["N", 0.5, 0.5, 0.4977], ["N", 0.6667, 0.8333, 0.4977], ["N", 0.5, 0.0, 0.4977], ["N", 0.6667, 0.3333, 0.4977], ["N", 0.8333, 0.6667, 0.4977], ["N", 0.8333, 0.1667, 0.4977], ["Ga", 0.0, 0.5, 0.4584], ["Ga", 0.1667, 0.8333, 0.4584], ["Ga", 0.0, 0.0, 0.4584], ["Ga", 0.1667, 0.3333, 0.4584], ["Ga", 0.3333, 0.6667, 0.4584], ["Ga", 0.3333, 0.1667, 0.4584], ["Ga", 0.5, 0.5, 0.4584], ["Ga", 0.6667, 0.8333, 0.4584], ["Ga", 0.5, 0.0, 0.4584], ["Ga", 0.6667, 0.3333, 0.4584], ["Ga", 0.8333, 0.6667, 0.4584], ["Ga", 0.8333, 0.1667, 0.4584], ["N", 0.1667, 0.6667, 0.4456], ["N", 0.3333, 1.0, 0.4456], ["N", 0.1667, 0.1667, 0.4456], ["N", 0.3333, 0.5, 0.4456], ["N", 0.5, 0.8333, 0.4456], ["N", 0.5, 0.3333, 0.4456], ["N", 0.6667, 0.6667, 0.4456], ["N", 0.8333, 1.0, 0.4456], ["N", 0.6667, 0.1667, 0.4456], ["N", 0.8333, 0.5, 0.4456], ["N", 0.0, 0.8333, 0.4456], ["N", 1.0, 0.3333, 0.4456], ["Ga", 0.1667, 0.6667, 0.4064], ["Ga", 0.3333, 1.0, 0.4064], ["Ga", 0.1667, 0.1667, 0.4064], ["Ga", 0.3333, 0.5, 0.4064], ["Ga", 0.5, 0.8333, 0.4064], ["Ga", 0.5, 0.3333, 0.4064], ["Ga", 0.6667, 0.6667, 0.4064], ["Ga", 0.8333, 1.0, 0.4064], ["Ga", 0.6667, 0.1667, 0.4064], ["Ga", 0.8333, 0.5, 0.4064], ["Ga", 0.0, 0.8333, 0.4064], ["Ga", 1.0, 0.3333, 0.4064], ["N", 0.0, 0.5, 0.3935], ["N", 0.1667, 0.8333, 0.3935], ["N", 0.0, 0.0, 0.3935], ["N", 0.1667, 0.3333, 0.3935], ["N", 0.3333, 0.6667, 0.3935], ["N", 0.3333, 0.1667, 0.3935], ["N", 0.5, 0.5, 0.3935], ["N", 0.6667, 0.8333, 0.3935], ["N", 0.5, 0.0, 0.3935], ["N", 0.6667, 0.3333, 0.3935], ["N", 0.8333, 0.6667, 0.3935], ["N", 0.8333, 0.1667, 0.3935], ["Ga", 0.0, 0.5, 0.3543], ["Ga", 0.1667, 0.8333, 0.3543], ["Ga", 0.0, 0.0, 0.3543], ["Ga", 0.1667, 0.3333, 0.3543], ["Ga", 0.3333, 0.6667, 0.3543], ["Ga", 0.3333, 0.1667, 0.3543], ["Ga", 0.5, 0.5, 0.3543], ["Ga", 0.6667, 0.8333, 0.3543], ["Ga", 0.5, 0.0, 0.3543], ["Ga", 0.6667, 0.3333, 0.3543], ["Ga", 0.8333, 0.6667, 0.3543], ["Ga", 0.8333, 0.1667, 0.3543], ["N", 0.1667, 0.6667, 0.3415], ["N", 0.3333, 1.0, 0.3415], ["N", 0.1667, 0.1667, 0.3415], ["N", 0.3333, 0.5, 0.3415], ["N", 0.5, 0.8333, 0.3415], ["N", 0.5, 0.3333, 0.3415], ["N", 0.6667, 0.6667, 0.3415], ["N", 0.8333, 1.0, 0.3415], ["N", 0.6667, 0.1667, 0.3415], ["N", 0.8333, 0.5, 0.3415], ["N", 0.0, 0.8333, 0.3415], ["N", 1.0, 0.3333, 0.3415], ["H", 0.3333, 1.0, 0.321], ["H", 0.1667, 0.1667, 0.321], ["H", 0.3333, 0.5, 0.321], ["H", 0.5, 0.8333, 0.321], ["H", 0.6667, 0.6667, 0.321], ["H", 0.6667, 0.1667, 0.321], ["H", 0.8333, 0.5, 0.321], ["H", 0.0, 0.8333, 0.321], ["H", 1.0, 0.3333, 0.321], ["Ga", 0.9845, 0.4824, 0.9969], ["Ga", 0.1677, 0.8345, 0.9979], ["Ga", 0.0089, 0.0061, 0.9983], ["Ga", 0.1715, 0.3334, 0.9983], ["Ga", 0.3335, 0.6651, 0.9981], ["Ga", 0.355, 0.171, 0.0035], ["Ga", 0.5013, 0.5067, 0.0007], ["Ga", 0.6725, 0.8571, 0.0009], ["Ga", 0.5096, 0.0179, 0.9995], ["Ga", 0.6541, 0.3218, 0.0039], ["Ga", 0.8364, 0.669, 0.999], ["Ga", 0.8227, 0.15, 0.0018], ["N", 0.1596, 0.6585, 0.0096], ["N", 0.3333, 0.9943, 0.014], ["N", 0.1811, 0.1712, 0.0115], ["N", 0.3325, 0.5022, 0.0131], ["N", 0.4949, 0.8376, 0.0116], ["N", 0.5042, 0.3459, 0.0157], ["N", 0.669, 0.679, 0.0109], ["N", 0.8455, 0.0007, 0.0153], ["N", 0.6716, 0.1692, 0.0158], ["N", 0.8264, 0.4939, 0.0123], ["N", 0.004, 0.8362, 0.0121], ["N", 0.9969, 0.3221, 0.0113], ["Ga", 0.1654, 0.6654, 0.0502], ["Ga", 0.3326, 0.9977, 0.0524], ["Ga", 0.168, 0.1674, 0.0512], ["Ga", 0.3327, 0.5002, 0.0518], ["Ga", 0.4984, 0.8335, 0.0515], ["Ga", 0.5004, 0.3355, 0.0538], ["Ga", 0.6675, 0.6688, 0.051], ["Ga", 0.8353, 0.9997, 0.0532], ["Ga", 0.6671, 0.1664, 0.0538], ["Ga", 0.8334, 0.4999, 0.0516], ["Ga", 0.0011, 0.8346, 0.0511], ["Ga", 0.9998, 0.332, 0.051], ["N", 0.0, 0.5, 0.0649], ["N", 0.1667, 0.8333, 0.0649], ["N", 0.0, 0.0, 0.0649], ["N", 0.1667, 0.3333, 0.0649], ["N", 0.3333, 0.6667, 0.0649], ["N", 0.3333, 0.1667, 0.0649], ["N", 0.5, 0.5, 0.0649], ["N", 0.6667, 0.8333, 0.0649], ["N", 0.5, 0.0, 0.0649], ["N", 0.6667, 0.3333, 0.0649], ["N", 0.8333, 0.6667, 0.0649], ["N", 0.8333, 0.1667, 0.0649], ["Ga", 0.0, 0.5, 0.1042], ["Ga", 0.1667, 0.8333, 0.1042], ["Ga", 0.0, 0.0, 0.1042], ["Ga", 0.1667, 0.3333, 0.1042], ["Ga", 0.3333, 0.6667, 0.1042], ["Ga", 0.3333, 0.1667, 0.1042], ["Ga", 0.5, 0.5, 0.1042], ["Ga", 0.6667, 0.8333, 0.1042], ["Ga", 0.5, 0.0, 0.1042], ["Ga", 0.6667, 0.3333, 0.1042], ["Ga", 0.8333, 0.6667, 0.1042], ["Ga", 0.8333, 0.1667, 0.1042], ["N", 0.1667, 0.6667, 0.117], ["N", 0.3333, 1.0, 0.117], ["N", 0.1667, 0.1667, 0.117], ["N", 0.3333, 0.5, 0.117], ["N", 0.5, 0.8333, 0.117], ["N", 0.5, 0.3333, 0.117], ["N", 0.6667, 0.6667, 0.117], ["N", 0.8333, 1.0, 0.117], ["N", 0.6667, 0.1667, 0.117], ["N", 0.8333, 0.5, 0.117], ["N", 0.0, 0.8333, 0.117], ["N", 1.0, 0.3333, 0.117], ["Ga", 0.1667, 0.6667, 0.1562], ["Ga", 0.3333, 1.0, 0.1562], ["Ga", 0.1667, 0.1667, 0.1562], ["Ga", 0.3333, 0.5, 0.1562], ["Ga", 0.5, 0.8333, 0.1562], ["Ga", 0.5, 0.3333, 0.1562], ["Ga", 0.6667, 0.6667, 0.1562], ["Ga", 0.8333, 1.0, 0.1562], ["Ga", 0.6667, 0.1667, 0.1562], ["Ga", 0.8333, 0.5, 0.1562], ["Ga", 0.0, 0.8333, 0.1562], ["Ga", 1.0, 0.3333, 0.1562], ["N", 0.0, 0.5, 0.1691], ["N", 0.1667, 0.8333, 0.1691], ["N", 0.0, 0.0, 0.1691], ["N", 0.1667, 0.3333, 0.1691], ["N", 0.3333, 0.6667, 0.1691], ["N", 0.3333, 0.1667, 0.1691], ["N", 0.5, 0.5, 0.1691], ["N", 0.6667, 0.8333, 0.1691], ["N", 0.5, 0.0, 0.1691], ["N", 0.6667, 0.3333, 0.1691], ["N", 0.8333, 0.6667, 0.1691], ["N", 0.8333, 0.1667, 0.1691], ["Ga", 0.0, 0.5, 0.2083], ["Ga", 0.1667, 0.8333, 0.2083], ["Ga", 0.0, 0.0, 0.2083], ["Ga", 0.1667, 0.3333, 0.2083], ["Ga", 0.3333, 0.6667, 0.2083], ["Ga", 0.3333, 0.1667, 0.2083], ["Ga", 0.5, 0.5, 0.2083], ["Ga", 0.6667, 0.8333, 0.2083], ["Ga", 0.5, 0.0, 0.2083], ["Ga", 0.6667, 0.3333, 0.2083], ["Ga", 0.8333, 0.6667, 0.2083], ["Ga", 0.8333, 0.1667, 0.2083], ["N", 0.1667, 0.6667, 0.2211], ["N", 0.3333, 1.0, 0.2211], ["N", 0.1667, 0.1667, 0.2211], ["N", 0.3333, 0.5, 0.2211], ["N", 0.5, 0.8333, 0.2211], ["N", 0.5, 0.3333, 0.2211], ["N", 0.6667, 0.6667, 0.2211], ["N", 0.8333, 1.0, 0.2211], ["N", 0.6667, 0.1667, 0.2211], ["N", 0.8333, 0.5, 0.2211], ["N", 0.0, 0.8333, 0.2211], ["N", 1.0, 0.3333, 0.2211], ["H", 0.3333, 1.0, 0.2416], ["H", 0.1667, 0.1667, 0.2416], ["H", 0.3333, 0.5, 0.2416], ["H", 0.5, 0.8333, 0.2416], ["H", 0.6667, 0.6667, 0.2416], ["H", 0.6667, 0.1667, 0.2416], ["H", 0.8333, 0.5, 0.2416], ["H", 0.0, 0.8333, 0.2416], ["H", 1.0, 0.3333, 0.2416], ["O", 0.4619, 0.1995, 0.8657], ["O", 0.6512, 0.2429, 0.9101], ["O", 0.6082, 0.9392, 0.6966], ["Ba", 0.9556, 0.3414, 0.794], ["Al", 0.7232, 0.7226, 0.8838], ["Ba", 0.1266, 0.6397, 0.9361], ["O", 0.9987, 0.4745, 0.839], ["O", 0.5385, 0.9404, 0.7725], ["Al", 0.8608, 0.5299, 0.7503], ["O", 0.996, 0.5129, 0.6024], ["O", 0.1894, 0.9982, 0.843], ["O", 0.8235, 0.2183, 0.7059], ["Al", 0.7659, 0.0803, 0.6832], ["Al", 0.5359, 0.1275, 0.8871], ["O", 0.6251, 0.0728, 0.8654], ["O", 0.2632, 0.5031, 0.8606], ["O", 0.6707, 0.3454, 0.6009], ["Ba", 0.4475, 0.6398, 0.8198], ["Ba", 0.9543, 0.2274, 0.9367], ["O", 0.5495, 0.6508, 0.8702], ["O", 0.6344, 0.9188, 0.822], ["Ba", 0.8458, 0.0474, 0.8635], ["O", 0.1273, 0.7852, 0.8813], ["O", 0.736, 0.5794, 0.754], ["Al", 0.5218, 0.9386, 0.6667], ["O", 0.1674, 0.2021, 0.6975], ["O", 0.0109, 0.042, 0.9628], ["Al", 0.3494, 0.495, 0.9489], ["Al", 0.2239, 0.424, 0.7505], ["Al", 0.308, 0.3105, 0.718], ["O", 0.6677, 0.8582, 0.5994], ["O", 0.1554, 0.309, 0.5993], ["O", 0.0076, 0.6281, 0.7703], ["Ba", 0.6697, 0.4372, 0.9412], ["O", 0.3571, 0.6546, 0.9607], ["O", 0.1894, 0.3594, 0.9614], ["Al", 0.0773, 0.9116, 0.8717], ["Ba", 0.8858, 0.4579, 0.6667], ["Al", 0.0061, 0.673, 0.6139], ["O", 0.2877, 0.5385, 0.7771], ["O", 0.9434, 0.4304, 0.9615], ["O", 0.6965, 0.0145, 0.9743], ["Al", 0.528, 0.9692, 0.8385], ["Ba", 0.1458, 0.8976, 0.6846], ["Al", 0.3851, 0.5942, 0.8867], ["O", 0.0492, 0.3634, 0.7426], ["O", 0.3975, 0.9779, 0.9021], ["O", 0.4942, 0.8025, 0.6453], ["O", 0.1939, 0.8621, 0.9613], ["Ba", 0.5426, 0.1424, 0.7207], ["O", 0.1574, 0.1408, 0.6445], ["O", 0.3034, 0.158, 0.5974], ["O", 0.8923, 0.8247, 0.8644], ["Ba", 0.2917, 0.0881, 0.9375], ["Ba", 0.3156, 0.5064, 0.6334], ["O", 0.9874, 0.3258, 0.8872], ["O", 0.6712, 0.4965, 0.6493], ["Al", 0.1124, 0.8065, 0.7595], ["O", 0.9009, 0.0507, 0.673], ["O", 0.1371, 0.8196, 0.5989], ["O", 0.3667, 0.8273, 0.849], ["O", 0.507, 0.9921, 0.6001], ["Ba", 0.8059, 0.4262, 0.8745], ["Ba", 0.1044, 0.0981, 0.8001], ["O", 0.3931, 0.9809, 0.6724], ["Al", 0.0753, 0.194, 0.6683], ["Ba", 0.9283, 0.843, 0.9312], ["Ba", 0.2725, 0.2753, 0.8725], ["Al", 0.5065, 0.839, 0.6109], ["O", 0.6804, 0.1038, 0.6549], ["O", 0.338, 0.7115, 0.9003], ["O", 0.8563, 0.0799, 0.7818], ["O", 0.2348, 0.2673, 0.752], ["Ba", 0.1112, 0.727, 0.8238], ["Ba", 0.4947, 0.3691, 0.7746], ["Ba", 0.5527, 0.887, 0.931], ["O", 0.752, 0.5975, 0.8997], ["O", 0.8464, 0.655, 0.9635], ["O", 0.4829, 0.478, 0.9642], ["Al", 0.6878, 0.9391, 0.7876], ["O", 0.449, 0.1409, 0.7641], ["O", 0.997, 0.7002, 0.6481], ["O", 0.3635, 0.6852, 0.5981], ["O", 0.7922, 0.8094, 0.724], ["O", 0.7925, 0.3472, 0.7557], ["O", 0.4696, 0.3251, 0.7139], ["O", 0.6835, 0.7811, 0.779], ["O", 0.2498, 0.8735, 0.7837], ["Al", 0.9018, 0.3535, 0.7287], ["O", 0.4678, 0.0604, 0.8179], ["O", 0.9876, 0.8658, 0.765], ["O", 0.3589, 0.4804, 0.9139], ["O", 0.5014, 0.179, 0.9765], ["O", 0.8324, 0.6465, 0.6008], ["Al", 0.8004, 0.7626, 0.7573], ["O", 0.1164, 0.0399, 0.8963], ["Ba", 0.832, 0.8422, 0.635], ["Al", 0.1548, 0.153, 0.6101], ["Al", 0.6705, 0.4956, 0.6145], ["Ba", 0.9544, 0.0688, 0.7329], ["O", 0.3593, 0.2575, 0.8185], ["Al", 0.4271, 0.0046, 0.7835], ["Ba", 0.4637, 0.1602, 0.6333], ["O", 0.9894, 0.0219, 0.5985], ["O", 0.055, 0.3321, 0.6554], ["Ba", 0.6293, 0.5832, 0.7017], ["O", 0.7358, 0.8608, 0.9049], ["O", 0.198, 0.8324, 0.7287], ["O", 0.0593, 0.2487, 0.8374], ["Al", 0.3722, 0.1273, 0.8354], ["Al", 0.3043, 0.8265, 0.8818], ["O", 0.5264, 0.5038, 0.6012], ["Ba", 0.3835, 0.7503, 0.7381], ["Al", 0.0779, 0.3938, 0.8567], ["O", 0.3393, 0.4885, 0.7216], ["Ba", 0.8863, 0.229, 0.6169], ["O", 0.9054, 0.508, 0.716]]}, "definitions": "The barrier for holes is the channel's valence edge less the insulator's, and that for electrons is the insulator's conduction edge less the channel's. By our own rule, the glass's valence edge passes over one filled level for every 20 anions, which in oxides usually puts it 0.2 to 0.7 eV under the highest, and with nitrogen can put it further. Its conduction edge passes over up to as many empty levels that are spread over fewer than ten atoms.", "run_times": ["r²SCAN and HSE06 on the channel's crystal (4 atoms): 11 s on 16 vCPUs (Intel Xeon).", "melt, quench and vibrations of the glass with PET-MAD, 6 runs (108 atoms): 2,791 to 3,076 s each on 4 vCPUs (AMD EPYC).", "r²SCAN relaxation of the glass in the DFT code, 6 runs (108 atoms): 156 to 1,293 s each on 16 vCPUs (AMD EPYC, Intel Xeon).", "levels of the glass in the DFT code, once with HSE06 and twice with dielectric-dependent PBE0, 6 runs (108 atoms): 213 to 535 s each on 16 vCPUs (AMD EPYC, Intel Xeon).", "melt and quench of the insulator on the channel with PET-MAD, 10 runs (285 atoms): 631 to 1,203 s each on 16 vCPUs (AMD EPYC, Intel Xeon).", "r²SCAN relaxation of the stack in the DFT code, 10 runs (375 atoms): 346 to 986 s each on 16 vCPUs (AMD EPYC, Intel Xeon)."]}